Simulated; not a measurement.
{"formula": "Mn7C3", "space_group": "Pnma", "property": "orbital make-up of the electronic states", "method": {"name": "r²SCAN, with Löwdin's projections of the states", "program": "our DFT code", "known_error": "In our tests on 61 crystals, our DFT code and VASP agreed within 0.05 eV on a centre and 1 point on a share nine times in ten, but another choice of orbitals often changes a share by 10 to 60% of itself, and typically moves a centre by 0.1 eV, or by 0.3 for an early metal's d and 0.7 for a metal's p."}, "notes": ["Our DFT code projects the states on free atoms' orbitals, made orthogonal by Löwdin's method, and our own script averages over energy, so counts and shares are approximate.", "A shell's centre is the mean energy of the middle 80% of its filled states, over all its element's atoms, and its marks are the means around their 10% and 90% points. Its count includes its share of the bonds, so a formally empty shell has one too.", "Energies are from the Fermi level, and states are counted down to −12 eV, or −17 for C 2p. A shell may have gaps between its marks, so its centre is a mean and needn't be a level. Weight in a distant band can pull a mark far out, and the centre too.", "Densities of states are of both spins, and are converged to about 5%, except beside narrow peaks and in dips. Those at the Fermi level are averaged over about 0.1 eV, so beside a steep edge they take in its tail.", "The rest of the states lies in shells that aren't named, such as most elements' outer s, or in no orbital, as between the atoms. Most metals' empty p shells aren't projected on, so their neighbours' counts and shares take in part of that weight.", "The remaining notes are on the crystal's structure and ground state.", "r²SCAN can give a metal moments that are too large, or that the real one lacks, and can choose the wrong order.", "r²SCAN's large moments on Mn made several metals' volumes over 5% too large in our tests."], "caution": "The crystal's structure or ground state is in some doubt; see the notes after the results.", "structure": {"cell": {"a": 4.76, "b": 7.096, "c": 12.116}, "sites": [["Mn", "4c", 0.0843, 0.25, 0.1271], ["Mn", "4c", 0.2825, 0.25, 0.6943], ["Mn", "4c", 0.2703, 0.25, 0.9117], ["Mn", "8d", 0.0659, 0.0643, 0.307], ["Mn", "8d", 0.2505, 0.564, 0.0155], ["C", "4c", 0.468, 0.25, 0.0623], ["C", "8d", 0.0475, 0.0262, 0.86]], "relaxed_in": "r²SCAN", "starting_structure": "a measured one from the Crystallography Open Database"}, "values": {"filled_shells": {"Mn 3d": {"electrons_per_atom": 5.6, "centre_eV": -2.92, "lower_mark_eV": -5.4, "upper_mark_eV": -0.8}, "C 2p": {"electrons_per_atom": 3.6, "centre_eV": -4.86, "lower_mark_eV": -6.8, "upper_mark_eV": -1.6}}, "states_at_the_fermi_level_per_eV_per_atom": 0.51, "mean_states_per_eV_per_atom_in_ranges_from_the_fermi_level": {"−1.5 to 0 eV": 0.64, "−0.3 to 0 eV": 0.6, "0 to 0.3 eV": 0.54, "0 to 1.5 eV": 0.69}, "shares_at_the_fermi_level_percent": {"Mn 3d": 83, "C 2p": 10, "the rest": 7}, "states_at_the_fermi_level_per_eV_per_atom_of_its_element": {"Mn 3d": 0.61, "C 2p": 0.16}}, "ground_state": {"method": "r²SCAN", "program": "our DFT code", "energy_above_hull_meV_per_atom": 86, "magnetic_order": "antiferromagnetic"}, "notes_on_the_results": {"notes": ["Within 1.5 eV of the Fermi level the density of states, per eV and atom and averaged over about 0.1 eV, is highest (0.92) at the upper end of that range. Within 1.5 eV of the Fermi level it is lowest (0.46) at −0.55 eV.", "The remaining notes are on the crystal's structure and ground state.", "Its volume ends 8% larger than in the measured structure from which it began, which is beyond the usual error."]}, "run_times": {"this_property": ["Our DFT code, r²SCAN single point with density of states (40 atoms, 120 k-points, 840-point k-mesh for the density of states, spin-polarised): 13 min on 16 vCPUs (AMD EPYC)."]}}